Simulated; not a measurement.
{"formula": "Zn2FeV3O11", "space_group": "P-1", "property": "band gap", "method": {"name": "HSE06, without phonons or spin–orbit coupling", "program": "dft", "known_error": "In our tests on 44 magnetic insulators of 3d metals, HSE06 missed the measured gap, mostly an edge of absorption, by 0.7 eV on average, and was usually too wide."}, "notes": ["Whether the gap is direct is judged in the zone of the magnetic cell, which is twice as large as the crystal's primitive cell and folds its bands.", "Excitations within a partly filled d shell can absorb light far below this gap.", "The remaining notes are on the crystal's structure and ground state.", "r²SCAN+U can choose the wrong magnetic order, or give one to a crystal that really has none."], "structure": {"cell": {"a": 6.5, "b": 6.819, "c": 9.881, "alpha": 97.74, "beta": 102.25, "gamma": 100.97}, "sites": [["Zn", "2i", 0.1767, 0.3784, 0.3355], ["Zn", "2i", 0.2137, 0.9932, 0.7182], ["Fe", "2i", 0.3062, 0.3231, 0.9967], ["V", "2i", 0.2492, 0.8242, 0.0243], ["V", "2i", 0.3034, 0.9257, 0.384], ["V", "2i", 0.3243, 0.5132, 0.7089], ["O", "2i", 0.0135, 0.2826, 1.0069], ["O", "2i", 0.1107, 0.0647, 0.3493], ["O", "2i", 0.152, 0.6802, 0.7199], ["O", "2i", 0.1916, 0.6846, 0.356], ["O", "2i", 0.2548, 0.2995, 0.783], ["O", "2i", 0.287, 0.0268, 0.936], ["O", "2i", 0.3038, 0.4291, 0.5423], ["O", "2i", 0.3509, 0.9239, 0.1945], ["O", "2i", 0.3749, 0.6234, 0.9862], ["O", "2i", 0.3861, 0.9908, 0.5776], ["O", "2i", 0.3958, 0.3735, 0.2153]], "relaxed_in": "r²SCAN+U (U = 2.5 eV on Fe and 1 eV on V)", "starting_structure": "a calculated one from the Materials Project"}, "values": {"band_gap_eV": 3.48, "gap_type": "indirect, but nearly direct", "least_direct_gap_eV": 3.5, "sizes_of_the_largest_moments_within_atomic_spheres_μB": {"Fe": 3.96}}, "ground_state": {"method": "r²SCAN+U", "program": "dft", "energy_above_hull_meV_per_atom": 4, "band_gap_eV": 2.43, "magnetic_order": "antiferromagnetic"}, "run_times": {"this_property": ["HSE06 single point with band energies (68 atoms, 6 k-points, bands at 7 k-points, spin-polarised): 1.9 min on 32 vCPUs (AMD EPYC)."]}}